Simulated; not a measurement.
{"formula": "Bi2NiO6", "space_group": "P4_2/mnm", "property": "vacancy", "of": {"defect": "O vacancy", "charge": 0}, "method": {"name": "r²SCAN+U (U = 2.4 eV on Ni) supercell, relaxed in a fixed cell", "program": "dft", "known_error": ""}, "notes": ["Only the neutral defect was calculated, though in a crystal with a gap a charged one may cost less.", "An element's sites are numbered in the order in which the structure lists them.", "The values leave out spin–orbit coupling.", "The remaining notes are on the crystal's structure and ground state.", "In our tests on oxides of divalent Mn or Ni, the gap in r²SCAN with a U was mostly too narrow, by up to 1.8 eV.", "r²SCAN+U can choose the wrong magnetic order, or give one to a crystal that really has none."], "caution": "The crystal's structure or ground state is in some doubt; see the notes after the results.", "structure": {"cell": {"a": 4.83, "c": 9.727}, "sites": [["Bi", "4e", 0, 0, 0.3329], ["Ni", "2a", 0, 0, 0], ["O", "4f", 0.3012, 0.3012, 0], ["O", "8j", 0.309, 0.309, 0.3366]], "relaxed_in": "r²SCAN+U (U = 2.4 eV on Ni)", "starting_structure": "a calculated one from the Materials Project"}, "values": {"formation_energy_with_its_atom_put_in_its_element_eV": null, "element_as": null, "change_of_net_moment_muB": null}, "ground_state": {"method": "r²SCAN+U", "program": "dft", "energy_above_hull_meV_per_atom": 13, "magnetic_order": "antiferromagnetic"}, "notes_on_the_results": {"notes": ["Its energy isn't settled. The electrons or holes that it frees crowd the bands of so small a supercell, which can make its energy far too high. In a supercell of 108 atoms that repeats every 10.8 Å, the calculation gave 0.66 eV for the vacancy on O1, against O₂'s fitted energy. That is after 0.80 eV was taken off, by an estimate, for electrons or holes that crowd the bands. The cell's net moment changed by 0.10 μB. A lone vacancy's energy in this crystal may be very different, so nothing here counts as a value. A learned potential (PET-OMat) gave DFT its first guess.", "The remaining notes are on the crystal's structure and ground state.", "The ground state's band edges weren't searched for again with spin–orbit coupling, so its gap with that may be too wide."]}, "run_times": {"this_property": ["The learned potential PET-OMat, relaxations of a supercell with a vacancy (107 atoms, 4 defect positions): 93 s on 16 vCPUs (Intel Xeon).", "r²SCAN+U relaxation in a fixed cell, 4 runs (107 atoms, 12 k-points, spin-polarised): from 11 s (5 steps) to 16 s (10 steps) on one H100 GPU, summing to 56 s.", "r²SCAN+U relaxation in a fixed cell, 15 runs (12 k-points, spin-polarised): from 3.6 min (107 atoms, 6 steps) to 14 min (107 atoms, 9 steps) on 16 vCPUs, summing to 1.8 h.", "r²SCAN+U single point, 2 runs (36 atoms, spin-polarised): 74 s (36 k-points) and 5.5 min (108 k-points) on 4 vCPUs (Intel Xeon).", "r²SCAN+U single point, 3 runs (107 atoms, 36 k-points, spin-polarised): 5.6 to 8.0 min each on 16 vCPUs, summing to 20 min.", "r²SCAN+U single point (107 atoms, 36 k-points, spin-polarised): 14 s on one H100 GPU.", "Together these used 35 vCPU-hours and 71 s of an H100.", "Its runs, timed or not, include those on the perfect crystal, but not any shared ones behind its element's energy."]}}